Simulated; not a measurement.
{"formula": "Sr2ZrTiO6", "space_group": "I4/m", "property": "surface energy and band edges", "of": {"face": "(1 0 0)", "termination": "O, with O at 0.09 Å and Sr2ZrTiO2 at 1.21 Å beneath it as cut"}, "method": {"name": "r²SCAN on a slab, with HSE06 for the band edges that are marked so", "program": "dft", "known_error": "In our tests on ten faces, ionisation energies were on average 0.4 eV off in HSE06 and 0.8 in r²SCAN, and up to 1.1 and 1.7 too low (MgO), and seven faces' affinities 0.3 and 0.4 eV off on average, and up to 0.9 and 1.2; the surface energy is untested."}, "notes": ["The cut breaks 26.2 Sr–O (2.82 to 3.09 Å), 4.4 Ti–O (1.96 Å) and 4.4 Zr–O (2.08 Å) bonds per nm², for the two new faces together.", "The slab is bare and stoichiometric. A learned potential (PET-OMat) chose its cut and starting positions, from which r²SCAN relaxed it, with its middle held. A reconstruction may have been missed.", "The remaining notes are on the crystal's structure and ground state.", "In a wide-gap oxide of Ti, V, Nb, Ta, Mo or W, the gap in r²SCAN is typically 0 to 15% below the measured edge of absorption, by our tests."], "values": {"surface_energy_J_per_m2": 1.21, "ionisation_energy_eV": 6.33, "electron_affinity_eV": 3.22, "ionisation_energy_hse06_eV": 7.03, "electron_affinity_hse06_eV": 2.82, "gap_at_face_eV": 3.11, "tensile_surface_stress_averaged_over_directions_N_per_m": 0.3, "outer_atoms_move_out_from_slab_middle_A": {"O": -0.2}}, "structure": {"cell": {"a": 5.642, "c": 8.105}, "sites": [["Sr", "4d", 0, 0.5, 0.25], ["Zr", "2a", 0, 0, 0], ["Ti", "2b", 0, 0, 0.5], ["O", "4e", 0, 0, 0.2571], ["O", "8h", 0.2148, 0.3005, 0]], "relaxed_in": "r²SCAN", "starting_structure": "a calculated one from the Materials Project", "slab": {"atoms": 60, "thickness_A": 16.9, "surface_cell": {"a": 5.64, "b": 8.1, "gamma": 90.0}}}, "ground_state": {"method": "r²SCAN", "program": "dft", "energy_above_hull_meV_per_atom": 14, "magnetic_order": "none"}, "run_times": {"this_property": ["The learned potential PET-OMat, first guess at the structure, which DFT may not use (10 atoms): 9 s on 4 vCPUs (AMD EPYC).", "The learned potential PET-OMat, screening and relaxations of candidate slabs, 3 runs (at most 128 atoms): from 80 s (1 face) to 9.5 min (12 faces) on 16 vCPUs (AMD EPYC), summing to 13 min.", "r²SCAN relaxation in a fixed cell, 6 runs (cell with vacuum): from 14 s (30 atoms, 9 k-points, 5 steps) to 28 s (60 atoms, 6 k-points, 8 steps) on 16 vCPUs (AMD EPYC), summing to 2.1 min.", "r²SCAN single point, 6 runs (cell with vacuum): from 15 s (40 atoms, 12 k-points) to 26 s (60 atoms, 12 k-points) on 16 vCPUs (AMD EPYC), summing to 2.1 min.", "r²SCAN single point, 8 runs: from 8 s (10 atoms, 108 k-points) to 41 s (30 atoms, 16 k-points, cell with vacuum) on 4 vCPUs (AMD EPYC), summing to 3.0 min.", "r²SCAN single point with band energies, 3 runs (cell with vacuum): from 36 s (50 atoms, 16 k-points, bands at 20 k-points) to 88 s (60 atoms, 12 k-points, bands at 22 k-points) on 16 vCPUs (AMD EPYC), summing to 2.8 min.", "r²SCAN single point with band energies (10 atoms, 4×4×4 k-mesh, bands at 1 k-point): 7 s on 4 vCPUs (AMD EPYC).", "HSE06 single point with band energies (10 atoms, 4×4×4 k-mesh, bands at 4 k-points): 14 s on 16 vCPUs (AMD EPYC).", "HSE06 single point, 3 runs (cell with vacuum): from 28 s (30 atoms, 9 k-points) to 64 s (40 atoms, 6 k-points) on 16 vCPUs (AMD EPYC), summing to 2.2 min.", "Together these used 6.1 vCPU-hours.", "These runs were for 3 cuts of its faces together."]}}